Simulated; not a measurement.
{"formula": "BaSr2Mn2Si4O14", "space_group": "C2", "property": "band gap and magnetic moments under pressure", "method": {"name": "r²SCAN+U (U = 1.7 eV on Mn), from cells of slightly less and more volume with the shape and atoms relaxed, at 0 K", "program": "dft", "known_error": "In our tests of r²SCAN on nine mostly stiff crystals without moments, the gap's dE/d ln V was on average 1.0 eV from the measured one and its dE/dP 7 meV per GPa, though a soft crystal's error per GPa can be many times that, and those tests say nothing of a magnet's slopes."}, "notes": ["The remaining notes are on the crystal's structure and ground state.", "In our tests on oxides, the gap in r²SCAN with a U missed measured ones by 0.5 eV on average, and was about as often too wide as too narrow.", "r²SCAN+U can choose the wrong magnetic order, or give one to a crystal that really has none."], "caution": "The crystal's structure or ground state is in some doubt; see the notes after the results.", "structure": {"cell": {"a": 14.665, "b": 7.789, "c": 5.165, "beta": 93.33}, "sites": [["Ba", "2a", 0, 0.0032, 0], ["Sr", "4c", 0.2039, 0.3246, 0.9814], ["Mn", "2a", 0, 0.53, 0], ["Mn", "2b", 0, 0.3366, 0.5], ["Si", "4c", 0.1309, 0.6532, 0.462], ["Si", "4c", 0.1742, 0.0303, 0.5141], ["O", "4c", 0.0599, 0.3533, 0.1929], ["O", "4c", 0.0621, 0.7055, 0.221], ["O", "4c", 0.0966, 0.146, 0.6347], ["O", "4c", 0.099, 0.5141, 0.6688], ["O", "4c", 0.1623, 0.8306, 0.6236], ["O", "4c", 0.184, 0.0348, 0.2088], ["O", "4c", 0.2272, 0.5886, 0.3301]], "relaxed_in": "r²SCAN+U (U = 1.7 eV on Mn)", "starting_structure": "a measured one from the Crystallography Open Database"}, "values": {"gap_slope_with_pressure_meV_per_GPa": 18.0, "gap_slope_with_log_volume_eV": -1.91, "least_direct_gap_slope_with_log_volume_eV": -1.4, "log_moment_slope_with_log_volume": 0.11, "hydrostatic_bulk_modulus_GPa": 106}, "ground_state": {"method": "r²SCAN+U", "program": "dft", "energy_above_hull_meV_per_atom": 0, "band_gap_eV": 2.08, "magnetic_order": "ferromagnetic", "kind_of_order_is_decided_in_this_method": false}, "notes_on_the_results": {"notes": ["With 2% less and more volume (steps of 0.02 in ln V), and the shape and atoms relaxed, in the same magnetic order, the pressure changes by +2.23 and −2.01 GPa, which is a bulk modulus of 106 GPa. Each 1% of volume changes a by 0.35%, b by 0.27% and c by 0.38%, and the angles too.", "The r²SCAN+U gap changes by +37 meV when squeezed and by −40 meV when stretched, so dE/d ln V is −1.91 eV and dE/dP is 18.0 meV per GPa.", "The least direct gap changes by +28 meV when squeezed and by −28 meV when stretched, so its dE/d ln V is −1.40 eV and its dE/dP is 13.2 meV per GPa.", "The integral of the spin density's size, which is 0.37 μB per atom, changes by −0.23% when squeezed and by +0.23% when stretched, so d ln m/d ln V is 0.11. The net moment doesn't change.", "The remaining notes are on the crystal's structure and ground state.", "The magnetic order is undecided, since the lowest states are too close to rank with confidence."]}, "run_times": {"this_property": ["r²SCAN+U relaxation in a fixed cell, 7 runs (23 atoms, 147 k-points, spin-polarised): from 34 s (1 step) to 2.1 min (5 steps) on 16 vCPUs, summing to 9.7 min.", "r²SCAN+U single point with band energies, 3 runs (23 atoms, 147 k-points, spin-polarised): from 43 s to 55 s (both of those: bands at 55 k-points) on 16 vCPUs (AMD EPYC), summing to 2.5 min.", "Together these used 3.3 vCPU-hours."]}}